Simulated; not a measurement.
{"formula": "BiMgTi(PO4)3", "space_group": "R3c", "property": "refractive index and optical absorption", "method": {"name": "r²SCAN by independent particles, moved to HSE06's gap, without excitons, local fields, phonons or spin–orbit coupling", "program": "dft", "known_error": "In our tests on 54 crystals with direct gaps over 1.2 eV, it missed the refractive index measured below the gap by 3% on average, while Abbe numbers were about a quarter too high, and absorption near the edge was often only half the measured."}, "notes": ["If p, d or f levels of Bi form a band edge, spin–orbit coupling mixes them, which can brighten a weak or forbidden transition, though not one that parity forbids, and can shrink the spread between polarisations.", "The onsets share the error of HSE06's gap. In our tests on 25 oxides of early transition metals to which it gave 2 to 4 eV, HSE06 missed the measured gap, mostly an edge of absorption, by 0.4 eV on average, and was usually too wide."], "values": {"refractive_index_at_long_wavelengths": 1.89, "electronic_permittivity": 3.56, "refractive_index_at_589_nm": 1.95, "refractive_index_at_589_nm_by_polarisation": {"across c": 1.94, "along c": 1.96}, "birefringence_at_long_wavelengths": 0.008, "birefringence_at_589_nm": 0.02, "abbe_number": 16, "onset_of_direct_absorption_at_1_per_μm_eV": 3.14, "onset_above_band_gap_eV": 0.06, "onset_of_direct_absorption_at_10_per_μm_eV": 3.91, "direct_absorption_at_589_nm_per_μm": 0, "efficiency_of_an_ideal_solar_cell_0.5_μm_thick_by_direct_absorption_percent": 2.9}, "structure": {"cell": {"a": 8.891, "c": 19.539}, "sites": [["Bi", "6a", 0, 0, -0.0018], ["Mg", "6a", 0, 0, 0.1604], ["Ti", "6a", 0, 0, 0.3161], ["P", "18b", 0.0063, 0.3226, 0.4192], ["O", "18b", 0.0075, 0.1907, 0.3649], ["O", "18b", 0.014, 0.2621, 0.4901], ["O", "18b", 0.1625, 0.4919, 0.7509], ["O", "18b", 0.1661, 0.0033, 0.7387]], "relaxed_in": "r²SCAN", "starting_structure": "a calculated one from the Materials Project"}, "ground_state": {"method": "r²SCAN", "program": "dft", "energy_above_hull_meV_per_atom": 102, "magnetic_order": "none"}, "notes_on_the_results": {"notes": ["Every transition is moved up by 0.94 eV, which makes the least direct gap 3.08 eV, as in HSE06. That is also its band gap.", "The transition across r²SCAN's least direct gap, at Γ, is forbidden or nearly so: its Kane energy 2|p|²/m is under 0.01 eV. The first transition at that point whose mean Kane energy is 1 eV or more lies 1.60 eV higher.", "Some polarisation reaches 1 per μm at 3.12 eV, and at 3.28 eV all of them do, a spread of 0.16 eV. By axis, it is first reached at 3.28 eV across c and 3.12 eV along c.", "Up to 10 eV, the mean ε₂, smoothed by 0.1 eV, has 7 peaks, of which the lowest in energy and the most prominent are 0.84 at 3.3 eV, 4.0 at 4.6 eV, 2.6 at 6.7 eV and 3.7 at 7.3 eV.", "Sunlight (AM1.5G) offers 1.5 mA/cm² above the band gap of 3.08 eV, of which a film 500 nm thick on a mirror, with no reflection at its front, absorbs 1.2. With only the radiative loss of a perfect absorber with that gap, a film's efficiency would be 2.9%.", "The remaining notes are on the crystal's structure and ground state.", "Without spin–orbit coupling, a wide gap in r²SCAN of an oxide of Bi is typically within about 10% of the measured edge of absorption."]}, "run_times": {"this_property": ["HSE06 single point with band energies (36 atoms, 3×3×3 k-mesh, bands at 3 k-points): 3.1 min on 16 vCPUs (Intel Xeon).", "r²SCAN single point with independent-particle optics (36 atoms, 50 k-points, 234 bands, k·p interpolation between the k-points): 3.6 min on 4 vCPUs (Intel Xeon).", "r²SCAN single point with independent-particle optics (36 atoms, 50 k-points, 1 k-point for the optics, 60 empty bands): 2.0 min on 4 vCPUs (Intel Xeon).", "Together these used 72 vCPU-minutes."]}}